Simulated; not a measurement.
{"material": "Hf0.5Zr0.5O2 with Y on 3.12% of the cation sites and Ta on 3.12% of the cation sites, stress-free", "series": ["Hf0.5Zr0.5O2 with 1 X on cation sites and 1 Ta on cation sites, in a cell of 32 formula units, stress-free: the element X changes", "Hf0.5Zr0.5O2 with 1 Y on cation sites and 1 X on cation sites, in a cell of 32 formula units, stress-free: the element X changes", "Fluorite oxides with 1 Y on cation sites and 1 Ta on cation sites, in a cell of 32 formula units, stress-free: the host changes", "Hf0.5Zr0.5O2 with n Y on cation sites and n Ta on cation sites, in a cell of 32 formula units, stress-free: the number n changes"], "method": "Plane-wave PAW DFT in our DFT code, with static nuclei, in a neutral periodic cell of 32 formula units, Hf15Zr15YTaO64. Structures were searched with the learned potential PET-MAD, which also proposed the steps, and relaxed on r²SCAN+rVV10's forces at the k-point (¼, ¼, ¼). Values in r²SCAN, PBEsol and LDA are each relaxed again in that functional, on its own lattice, and HSE06's are single points on the r²SCAN+rVV10 structures. Energies, gaps and charges are taken on four k-points that include Γ, after a search for lower electronic states, which also tries spin in the main method, and in the others if the gap is narrow. A gap is between the last filled and the first empty level there, a defect's included. The smooth cutoff is centred at 570 eV, or 510 eV in HSE06. The cell's edges are free and its angles held. The polar phase's long axis is a, its polar and spacer layers alternate along b, and its polar axis is c. Space groups are those of the pure oxides. The starting state was tested for a plateau by relaxing its atoms further, towards 0.001 eV/Å, and then its cell if they moved, and any fall of over 0.5 meV per formula unit was kept. The reversed states and any minimum on a route weren't tested so. The cations are in one fixed quasi-random arrangement. Coordinations are Hoppe's effective ones, with their weighted bond lengths. The dopants' and vacancies' sites aren't searched again in the reversed state, so it can differ in energy. Uniform reversal is a climbing elastic band on which the rows of anions along c are held in step, as is the ions' net shift along a and b. The atoms are otherwise free. A barrier is its top over the starting state. That top wasn't tested for a second unstable direction, so a lower way may lie beside it. The polarisation is half the charge that a reversal moves along c, by Berry phases. Those phases, and the images' and the reversed state's energies, are at (¼, ¼, ¼). The steepest slope is the field along c at which the band's own path would run downhill throughout. Nothing is relaxed in a field, so it only estimates the intrinsic coercive field. Real films switch by nuclei and moving walls, at lower fields. The free path holds no atoms, and its barrier depends on the cell's size. It was searched with PET-MAD, on which its way between the saddles rests. The other methods have only the saddle that is highest in the main one.", "known_errors": ["The checks against measurements give mean differences, for r²SCAN+rVV10 unless another method is named. Our marks were set beforehand. A value's is in brackets, and changes between compositions or stresses have to be within 50% of their size, with 80% going the right way.", "The polarisation by the tetragonal route, against spontaneous ones inferred from Y-doped HfO2 films: 12% off on 3 values (mark 20%). This met our marks.", "That polarisation, against √3 times the remanent one of (111) HfO2 films with Ce, Y or Zr: 2.1 times as large on 5 values (mark 20%); the changes are 46% off; 2 of 2 go the right way. This missed our marks. A remanent value counts only the part of a film that is polar and switches.", "The steepest slope of a uniform reversal's energy against its polarisation, on the route where it's least, against the coercive fields along c of (111) HfO2 films with Ce, Y or Zr: 7.7 times as large on 5 values (mark 50%). This missed our marks. Films switch by nuclei and moving walls.", "Barriers have no measured values. Other dopants weren't checked, nor the effects of vacancies or strain.", "VASP's r²SCAN+rVV10 differs by 4% on 22 barriers (of 74 meV per formula unit on average).", "In undoped crystals, on 24 barriers (of 106 meV per formula unit on average), the differences from the RPA are 5% for r²SCAN+rVV10, 7% for r²SCAN, 5% for PBEsol, 9% for LDA and 12% for HSE06.", "The free path is searched twice, the second time harder, and the lower sound one is kept. ", "Our DFT code warns that the Berry phases' mesh is coarse, but 2×2×4 k-points changed 15 polarisations by 0.3% at most.", "Another quasi-random arrangement of the dopants changed 48 uniform barriers by 11% on average, and 37 meV per formula unit at most."], "doubts": ["Some of these results are doubtful; see the notes after them."], "starting_state": {"r²SCAN+rVV10": {"a_b_c_A": [5.254, 5.045, 5.068], "volume_per_cation_site_A3": 33.59, "by_element": {"Y": {"coordination": 6.8, "bond_A": 2.258, "bader_charge_e": 2.25}, "Hf": {"coordination": 6.8, "bond_A": 2.133, "bader_charge_e": 2.73}, "Zr": {"coordination": 6.7, "bond_A": 2.144, "bader_charge_e": 2.69}, "Ta": {"coordination": 6.6, "bond_A": 2.046, "bader_charge_e": 3.04}, "O": {"coordination": 3.4, "bond_A": 2.136, "bader_charge_e": -1.35}}, "mean_anion_shifts_from_fluorite_A": {"tetragonal_along_a": 0.354, "polar_along_c": 0.286, "antipolar_along_c": 0.282}}, "gap_eV": {"r²SCAN+rVV10": 4.2, "HSE06": 5.34}}, "uniform_reversal": {"by the tetragonal structure": {"motion": "The threefold oxygens go back through their fluorite sites, and the same layers end polar.", "barrier_meV_per_formula_unit": {"r²SCAN+rVV10": 57.1, "r²SCAN": 56.7, "PBEsol": 54.7, "LDA": 52.4, "HSE06": 54.6}, "polarisation_uC_per_cm2": {"r²SCAN+rVV10": 53.4, "r²SCAN": 51.4, "PBEsol": 54.1, "LDA": 56.3}, "steepest_slope_as_a_field_there_and_back_MV_per_cm": {"r²SCAN+rVV10": [13.9, 13.9], "r²SCAN": [13.7, 13.3], "PBEsol": [14.0, 13.5], "LDA": [13.9, 13.9]}, "reversed_state's_energy_meV_per_formula_unit": {"r²SCAN+rVV10": -1.2, "r²SCAN": -1.1, "PBEsol": -1.0, "LDA": -1.1}, "r²SCAN+rVV10": {"tetragonal_minimum": "yes", "anions'_mean_travel_against_the_cations_A": 0.572, "effective_charge_of_an_anion_over_that_travel_e": -1.96, "images": {"charge_switched_uC_per_cm2": [0.0, 7.4, 14.3, 21.8, 32.0, 40.1, 53.6, 66.7, 74.3, 84.9, 92.6, 99.6, 106.8], "energy_meV_per_formula_unit": [0.0, 8.2, 26.8, 46.8, 57.1, 53.8, 48.3, 53.3, 56.3, 46.2, 25.8, 7.1, -1.2], "largest_force_left_eV_per_A": 0.04}}, "top": {"r²SCAN+rVV10": {"a_b_c_A": [5.225, 5.073, 5.078], "volume_per_cation_site_A3": 33.65, "by_element": {"Y": {"coordination": 7.4, "bond_A": 2.286, "bader_charge_e": 2.26}, "Hf": {"coordination": 6.3, "bond_A": 2.124, "bader_charge_e": 2.74}, "Zr": {"coordination": 6.4, "bond_A": 2.139, "bader_charge_e": 2.69}, "Ta": {"coordination": 5.2, "bond_A": 1.981, "bader_charge_e": 3.02}, "O": {"coordination": 3.2, "bond_A": 2.129, "bader_charge_e": -1.36}}, "mean_anion_shifts_from_fluorite_A": {"tetragonal_along_a": 0.296, "polar_along_c": 0.105, "antipolar_along_c": 0.074}}, "gap_eV": {"r²SCAN+rVV10": 4.37, "HSE06": 5.52}}}, "with the layers changing roles": {"motion": "The spacer layers turn polar as the polar ones turn into spacers. Halfway is the Pbcn structure, or the tetragonal one where the antipolar shift vanishes.", "barrier_meV_per_formula_unit": {"r²SCAN+rVV10": 90.8, "r²SCAN": 62.7, "PBEsol": 90.4, "LDA": 141.0, "HSE06": 48.5}, "HSE06_along_the_band": {"about": "The r²SCAN+rVV10 top is image 8, where the start is 0. HSE06 was run on each inner image whose r²SCAN+rVV10 energy over the start is positive and exceeds 80% of HSE06's at that top, and its highest counts as its top. Its own path wasn't relaxed.", "energy_by_image_meV_per_formula_unit": {"2": 29.8, "3": 44.3, "4": 37.9, "5": 25.1, "6": 13.6, "7": 26.7, "8": 43.2, "9": 48.5, "10": 32.5}}, "another_way": "In r²SCAN+rVV10 this band keeps an antipolar shift halfway, as the Pbcn structure does. A second band to the same state, begun by the tetragonal structure, has a barrier of 57.7 meV per formula unit. So this route's other values aren't for the lowest way to that state.", "polarisation_uC_per_cm2": {"r²SCAN+rVV10": 53.3, "r²SCAN": 51.4, "PBEsol": 54.0, "LDA": 56.3}, "steepest_slope_as_a_field_there_and_back_MV_per_cm": {"r²SCAN+rVV10": [15.2, 15.8], "r²SCAN": [11.8, 12.7], "PBEsol": [15.2, 15.5], "LDA": [19.5, 19.6]}, "reversed_state's_energy_meV_per_formula_unit": {"r²SCAN+rVV10": -0.1, "r²SCAN": -0.1, "PBEsol": -0.1, "LDA": -0.3}, "antipolar_shift_near_halfway_A": {"r²SCAN+rVV10": 0.39, "r²SCAN": 0.39, "PBEsol": 0.38, "LDA": 0.39}, "r²SCAN+rVV10": {"anions'_mean_travel_against_the_cations_A": 0.571, "effective_charge_of_an_anion_over_that_travel_e": -1.96, "images": {"charge_switched_uC_per_cm2": [0.0, 10.4, 21.6, 32.7, 43.6, 48.7, 53.2, 57.5, 63.6, 73.4, 84.3, 96.1, 106.7], "energy_meV_per_formula_unit": [0.0, 14.5, 48.7, 77.5, 88.3, 85.7, 83.1, 86.7, 90.9, 81.5, 51.6, 14.8, -0.1], "largest_force_left_eV_per_A": 0.03}}, "top": {"r²SCAN+rVV10": {"a_b_c_A": [5.551, 5.02, 5.148], "volume_per_cation_site_A3": 35.86, "by_element": {"Y": {"coordination": 6.1, "bond_A": 2.246, "bader_charge_e": 2.26}, "Hf": {"coordination": 5.8, "bond_A": 2.082, "bader_charge_e": 2.73}, "Zr": {"coordination": 5.7, "bond_A": 2.098, "bader_charge_e": 2.7}, "Ta": {"coordination": 5.7, "bond_A": 1.985, "bader_charge_e": 3.05}, "O": {"coordination": 2.9, "bond_A": 2.089, "bader_charge_e": -1.36}}, "mean_anion_shifts_from_fluorite_A": {"tetragonal_along_a": 0.492, "polar_along_c": -0.063, "antipolar_along_c": 0.314}}, "gap_eV": {"r²SCAN+rVV10": 4.64, "HSE06": 5.78}}}, "across the cation planes": {"motion": "The threefold oxygens go on through a plane of cations, by the Pbcm structure. That moves charge the opposite way to the other two routes.", "barrier_meV_per_formula_unit": {"r²SCAN+rVV10": 147.3, "r²SCAN": 160.6, "PBEsol": 150.2, "LDA": 145.4, "HSE06": 179.9}, "polarisation_uC_per_cm2": {"r²SCAN+rVV10": 67.5, "r²SCAN": 68.8, "PBEsol": 67.1, "LDA": 66.8}, "steepest_slope_as_a_field_there_and_back_MV_per_cm": {"r²SCAN+rVV10": [15.9, 16.1], "r²SCAN": [17.0, 17.2], "PBEsol": [16.7], "LDA": [17.5, 18.1]}, "reversed_state's_energy_meV_per_formula_unit": {"r²SCAN+rVV10": 0.6, "r²SCAN": 0.8, "PBEsol": 0.6, "LDA": 0.4}, "r²SCAN+rVV10": {"anions'_mean_travel_against_the_cations_A": 0.695, "effective_charge_of_an_anion_over_that_travel_e": -2.03, "images": {"charge_switched_uC_per_cm2": [0.0, 8.3, 18.9, 32.9, 49.4, 67.7, 85.9, 102.0, 115.8, 126.6, 134.9], "energy_meV_per_formula_unit": [0.0, 9.1, 38.3, 84.8, 129.4, 147.2, 129.5, 85.6, 39.2, 9.8, 0.6], "largest_force_left_eV_per_A": 0.04}}, "top": {"r²SCAN+rVV10": {"a_b_c_A": [5.278, 4.991, 4.974], "volume_per_cation_site_A3": 32.76, "by_element": {"Y": {"coordination": 6.6, "bond_A": 2.267, "bader_charge_e": 2.24}, "Hf": {"coordination": 6.2, "bond_A": 2.118, "bader_charge_e": 2.72}, "Zr": {"coordination": 6.2, "bond_A": 2.128, "bader_charge_e": 2.68}, "Ta": {"coordination": 5.8, "bond_A": 2.006, "bader_charge_e": 3.02}, "O": {"coordination": 3.1, "bond_A": 2.109, "bader_charge_e": -1.35}}, "mean_anion_shifts_from_fluorite_A": {"tetragonal_along_a": 0.373, "polar_along_c": 0.622, "antipolar_along_c": 0.621}}, "gap_eV": {"r²SCAN+rVV10": 4.27, "HSE06": 5.33}}}}, "easiest_uniform_route": {"r²SCAN+rVV10": "by the tetragonal structure or with the layers changing roles (within 2 meV)", "note": "r²SCAN+rVV10 counts the second band with the layers changing roles. The other methods have only the first bands."}, "lowest_free_path_found": {"search": "PET-MAD relaxed 14 paths, towards 3 reversed states. The one that was kept, by its r²SCAN+rVV10 top, began as the route by the tetragonal structure, taken as a moving front. It has 2 high summits in PET-MAD, of which r²SCAN+rVV10 refined 1. No path began from the second, lower band with the layers changing roles, which might have led to a lower one.", "barrier_meV_per_formula_unit": {"r²SCAN+rVV10": 51.8, "r²SCAN": 52.1, "PBEsol": 49.3, "LDA": 43.6, "HSE06": 50.7}, "r²SCAN+rVV10": {"barrier_eV_per_cell": 1.66, "barrier_over_the_lowest_uniform_one": 0.91, "rows_of_oxygen_at_the_top": {"under a fifth of the way": 0, "on their way": 8, "over four fifths of the way": 0}}, "top": {"r²SCAN+rVV10": {"a_b_c_A": [5.213, 5.072, 5.075], "volume_per_cation_site_A3": 33.55, "by_element": {"Y": {"coordination": 7.6, "bond_A": 2.294, "bader_charge_e": 2.26}, "Hf": {"coordination": 6.4, "bond_A": 2.129, "bader_charge_e": 2.74}, "Zr": {"coordination": 6.5, "bond_A": 2.146, "bader_charge_e": 2.7}, "Ta": {"coordination": 5.6, "bond_A": 1.997, "bader_charge_e": 3.03}, "O": {"coordination": 3.2, "bond_A": 2.135, "bader_charge_e": -1.36}}, "mean_anion_shifts_from_fluorite_A": {"tetragonal_along_a": 0.286, "polar_along_c": 0.085, "antipolar_along_c": 0.053}}, "gap_eV": {"r²SCAN+rVV10": 4.42, "HSE06": 5.57}}}, "changes": {"from": "Hf0.5Zr0.5O2, stress-free", "the barrier to uniform reversal by the tetragonal structure, in meV per formula unit": {"r²SCAN+rVV10": -5.1, "r²SCAN": -4.4, "PBEsol": -4.5, "LDA": -4.5, "HSE06": -4.8, "methods_agree_on_the_sign": "yes"}, "the barrier to uniform reversal with the layers changing roles, in meV per formula unit": {"r²SCAN+rVV10": -7.5, "r²SCAN": -7.4, "PBEsol": -6.9, "LDA": -3.7, "HSE06": -5.8, "methods_agree_on_the_sign": "yes"}, "the barrier to uniform reversal across the cation planes, in meV per formula unit": {"r²SCAN+rVV10": -0.9, "r²SCAN": -1.2, "PBEsol": -2.2, "LDA": -2.9, "HSE06": -1.6, "methods_agree_on_the_sign": "too close to tell"}, "the barrier on the lowest free path found, in meV per formula unit": {"r²SCAN+rVV10": -5.0, "PBEsol": -7.0, "methods_agree_on_the_sign": "yes", "note": "The two paths lead to different reversed states, by different routes, which the methods can rank differently."}, "the polarisation that reverses by the tetragonal structure, in μC/cm²": {"r²SCAN+rVV10": -0.4, "r²SCAN": -0.6, "PBEsol": -0.4, "LDA": -0.4, "methods_agree_on_the_sign": "yes"}, "the polarisation that reverses across the cation planes, in μC/cm²": {"r²SCAN+rVV10": 0.2, "r²SCAN": 0.3, "PBEsol": 0.1, "LDA": 0.1, "methods_agree_on_the_sign": "too close to tell"}}, "r²SCAN+rVV10_structure_at_the_top_by_the_tetragonal_structure": {"cell_A": [[10.45, 0.0, 0.0], [0.0, 10.147, 0.0], [0.0, 0.0, 10.156]], "fractional_positions": {"Y": "0.0025 0.0005 0.0161", "Hf": "0.0076 0.0052 0.5127; 0.9970 0.2471 0.7604; 0.0053 0.5066 0.5135; 0.9925 0.7504 0.2649; 0.2576 0.2479 0.5110; 0.2571 0.7452 0.5100; 0.4956 0.2463 0.2626; 0.4942 0.2463 0.7624; 0.5080 0.5041 0.0090; 0.5091 0.4984 0.5123; 0.4976 0.7472 0.2576; 0.7461 0.0008 0.7642; 0.7559 0.2468 0.0105; 0.7568 0.2469 0.5153; 0.7562 0.7512 0.0107", "Zr": "0.9930 0.2494 0.2631; 0.9996 0.5007 0.0123; 0.9960 0.7507 0.7653; 0.2446 0.0016 0.2614; 0.2437 0.0017 0.7607; 0.2528 0.2439 0.0072; 0.2446 0.5015 0.7621; 0.2554 0.7506 0.0127; 0.5049 0.0028 0.0125; 0.5054 0.0003 0.5110; 0.4933 0.7474 0.7604; 0.7454 0.0067 0.2617; 0.7439 0.5045 0.2626; 0.7465 0.5012 0.7630; 0.7542 0.7507 0.5141", "Ta": "0.2434 0.5017 0.2573", "O": "0.1466 0.1330 0.1435; 0.1032 0.1388 0.3925; 0.1496 0.1296 0.6359; 0.1110 0.1388 0.8847; 0.0896 0.3894 0.1578; 0.1683 0.3943 0.3978; 0.0928 0.3812 0.6452; 0.1575 0.3886 0.9038; 0.1542 0.6224 0.1442; 0.1017 0.6362 0.3911; 0.1491 0.6303 0.6394; 0.1004 0.6324 0.8949; 0.1049 0.8714 0.1595; 0.1636 0.8931 0.4130; 0.0887 0.8874 0.6555; 0.1575 0.8798 0.8984; 0.3953 0.1247 0.1381; 0.3537 0.1144 0.3904; 0.3987 0.1196 0.6384; 0.3556 0.1164 0.8886; 0.3325 0.3690 0.1622; 0.4145 0.3562 0.4104; 0.3411 0.3624 0.6564; 0.4091 0.3621 0.9079; 0.3978 0.6166 0.1392; 0.3448 0.6081 0.3818; 0.3986 0.6189 0.6321; 0.3531 0.6175 0.8879; 0.3495 0.8671 0.1540; 0.4120 0.8529 0.4075; 0.3402 0.8624 0.6536; 0.4070 0.8624 0.9055; 0.6435 0.1355 0.1398; 0.6032 0.1322 0.3894; 0.6491 0.1302 0.6405; 0.6030 0.1341 0.8905; 0.5838 0.3905 0.1585; 0.6629 0.3863 0.4070; 0.5912 0.3837 0.6558; 0.6583 0.3886 0.9079; 0.6475 0.6344 0.1388; 0.5979 0.6299 0.3881; 0.6483 0.6285 0.6385; 0.6028 0.6345 0.8896; 0.5949 0.8870 0.1550; 0.6595 0.8866 0.4035; 0.5922 0.8842 0.6539; 0.6548 0.8885 0.9053; 0.8869 0.1296 0.1455; 0.8534 0.1187 0.3950; 0.9000 0.1193 0.6409; 0.8507 0.1221 0.8862; 0.8394 0.3742 0.1463; 0.9119 0.3675 0.4043; 0.8423 0.3643 0.6533; 0.9088 0.3625 0.9007; 0.8996 0.6246 0.1416; 0.8514 0.6201 0.3926; 0.8996 0.6180 0.6431; 0.8498 0.6136 0.8958; 0.8448 0.8686 0.1534; 0.9114 0.8669 0.4041; 0.8408 0.8673 0.6511; 0.8957 0.8593 0.8964"}}, "notes_on_the_results": {"doubts": ["In LDA the band with the layers changing roles turns sharply at its highest image, which thus wasn't climbing when the band ended. So that barrier is only that image's height, and may be no saddle's."]}, "run_times": ["tighter r²SCAN+rVV10 relaxations of the phases in our DFT code, 15 runs (96 atoms): 54 to 254 s each on 8 vCPUs (AMD EPYC, Intel Xeon).", "one route's r²SCAN+rVV10 relaxations and elastic bands in our DFT code, with starts and steps from PET-MAD, 4 runs (96 atoms): 560 to 1,861 s each on 8 vCPUs (AMD EPYC).", "a search for paths with PET-MAD, and its r²SCAN+rVV10 saddles in our DFT code, 2 runs (96 atoms): 1,009 to 1,081 s each on 16 vCPUs (AMD EPYC).", "r²SCAN+rVV10 single points in our DFT code, with a search for lower electronic states and Bader charges (96 atoms): 1,063 s on 16 vCPUs (Intel Xeon).", "the phases, bands and saddle relaxed again in r²SCAN, in our DFT code, with steps from PET-MAD (96 atoms): 2,404 s on 8 vCPUs (AMD EPYC).", "tighter r²SCAN relaxations of the phases in our DFT code (96 atoms): 1,137 s on 8 vCPUs (Intel Xeon).", "r²SCAN single points in our DFT code, with a search for lower electronic states (96 atoms): 547 s on 16 vCPUs (AMD EPYC).", "the phases, bands and saddle relaxed again in PBEsol, in our DFT code, with steps from PET-MAD (96 atoms): 1,275 s on 8 vCPUs (AMD EPYC).", "tighter PBEsol relaxations of the phases in our DFT code (96 atoms): 227 s on 8 vCPUs (AMD EPYC).", "PBEsol single points in our DFT code, with a search for lower electronic states (96 atoms): 118 s on 16 vCPUs (AMD EPYC).", "the phases, bands and saddle relaxed again in LDA, in our DFT code, with steps from PET-MAD (96 atoms): 2,363 s on 8 vCPUs (AMD EPYC).", "tighter LDA relaxations of the phases in our DFT code (96 atoms): 422 s on 8 vCPUs (Intel Xeon).", "LDA single points in our DFT code, with a search for lower electronic states (96 atoms): 100 s on 16 vCPUs (AMD EPYC).", "HSE06 single points in our DFT code, with a search for lower electronic states (96 atoms): 73 s on one H200.", "r²SCAN+rVV10 single points in our DFT code, with a search for lower electronic states and Berry phases (96 atoms): 1,471 s on 16 vCPUs (AMD EPYC).", "r²SCAN single points in our DFT code, with a search for lower electronic states and Berry phases (96 atoms): 845 s on 16 vCPUs (AMD EPYC).", "PBEsol single points in our DFT code, with a search for lower electronic states and Berry phases (96 atoms): 316 s on 16 vCPUs (AMD EPYC).", "LDA single points in our DFT code, with a search for lower electronic states and Berry phases (96 atoms): 403 s on 16 vCPUs (AMD EPYC).", "r²SCAN+rVV10 single points in our DFT code, with a search for lower electronic states, 3 runs (96 atoms): 139 to 196 s each on 16 vCPUs (AMD EPYC).", "HSE06 single points in our DFT code, with a search for lower electronic states (96 atoms): 81 s on one H100."]}